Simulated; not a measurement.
{"formula": "SrCoZn11", "space_group": "C2/m", "property": "relaxed structure and formation energy", "method": {"name": "r²SCAN", "program": "dft", "known_error": "On magnetic metals in our tests, it missed measured formation enthalpies by 0.08 eV per atom and volumes by 2% on average. Its competing phases and elements may have used any of our builds. Put on one zero, their energies agreed within 0.13 meV per atom in nine of ten, but about one magnetic run in fifty ended in another state."}, "notes": ["A learned potential took the relaxation's first steps, and DFT finished it. No distortion of lower symmetry was looked for, except any that an order of spins or orbitals brings, so the crystal may be unstable against one.", "The hull is built from a list of measured and predicted phases of these elements, in the same method. Most of those were relaxed by a learned potential and then loosely by DFT, which in a few left the potential's cell as it was.", "In our tests the cohesive energies of 22 transition metals missed by 0.4 eV per atom on average, and a compound carries its elements' errors in proportion.", "The states at the Fermi level are averaged over about 0.1 eV.", "A label such as Zn1 counts that element's sites, in the structure's order.", "Our list of phases has no other structure of this formula, so none was compared.", "r²SCAN puts the magnetic metals Cr, Fe and Co too low in energy beside many of their compounds, so one that has been made can seem unstable, most of all where that element is among its competing phases. In our tests, the formation energies of CoSb, Co₂P, Zr₂Co, HfCo₂, FeGe, FeSi and Cr₃Si lay about 0.1 to 0.2 eV per atom above measured ones, but those of Pt's alloys with Cr or Fe (CrPt₃, FePt, FePt₃ and Fe₃Pt) lay about as far below.", "r²SCAN can give a metal moments that are too large, or that the real one lacks, and can choose the wrong order."], "values": {"formation_energy_eV_per_atom": -0.118, "energy_above_hull_meV_per_atom": 88, "cohesive_energy_eV_per_atom": 1.87, "band_gap_eV": 0.0, "states_at_fermi_level_per_eV_per_atom": 0.31, "unenhanced_sommerfeld_coefficient_mJ_per_K2_per_mol_of_atoms": 0.73, "density_g_per_cm3": 7.12, "volume_Å3_per_atom": 15.54, "magnetic_order": "antiferromagnetic", "kind_of_order_is_decided_in_this_method": true, "net_moment_μB_per_formula_unit": 0.0, "dimensions_of_bonding": 3, "is_polar": false, "nearest_neighbours_Å": {"Co–Zn": 2.49, "Zn–Zn": 2.49, "Sr–Zn": 3.2}, "neighbours": {"Sr": "18 Zn at 3.20 to 3.42 Å and 2 Co at 3.42 Å", "Co": "10 Zn (2 at 2.49, 4 at 2.52 and 4 at 2.70 Å) and 2 Sr at 3.42 Å [icosahedron]", "Zn1": "2 Co at 2.49 Å, 8 Zn (4 at 2.58 and 4 at 2.73 Å) and 2 Sr at 3.40 Å [icosahedron]", "Zn2": "10 Zn at 2.49 to 2.81 Å and 2 Sr at 3.42 Å [icosahedron]", "Zn3": "1 Co at 2.52 Å, 9 Zn at 2.58 to 3.00 Å and 2 Sr at 3.23 and 3.28 Å [distorted icosahedron]", "Zn4": "12 Zn at 2.61 to 3.14 Å, 1 Co at 2.70 Å and 1 Sr at 3.20 Å"}, "lowest_mixture_of_other_formulas": [{"formula": "Sr4Zn51", "space_group": "R-3", "share_of_atoms": 0.819, "formation_energy_eV_per_atom": -0.219, "structure_is_from": "the Materials Project"}, {"formula": "SrZn5", "space_group": "Pnma", "share_of_atoms": 0.104, "formation_energy_eV_per_atom": -0.26, "structure_is_from": "the Materials Project"}, {"formula": "Co", "share_of_atoms": 0.077}], "energy_above_that_mixture_meV_per_atom": 88}, "structure": {"cell": {"a": 4.986, "b": 12.76, "c": 6.794, "beta": 110.84}, "sites": [["Sr", "2a", 0, 0, 0], ["Co", "2d", 0, 0.5, 0.5], ["Zn", "2c", 0, 0, 0.5], ["Zn", "4e", 0.25, 0.25, 0], ["Zn", "8j", 0.1086, 0.3854, 0.2361], ["Zn", "8j", 0.1893, 0.1754, 0.36]], "relaxed_in": "r²SCAN", "before_relaxation": {"source": "a calculated one from the Alexandria database", "space_group": "C2/m", "cell": {"a": 5.02, "b": 12.783, "c": 6.944, "beta": 110.03}, "sites": [["Sr", "2a", 0, 0, 0], ["Co", "2d", 0, 0.5, 0.5], ["Zn", "2c", 0, 0, 0.5], ["Zn", "4e", 0.25, 0.25, 0], ["Zn", "8j", 0.1045, 0.3888, 0.233], ["Zn", "8j", 0.1953, 0.1723, 0.3636]]}}, "notes_on_the_results": {"notes": ["The formation energy is relative to fcc Sr (ferromagnetic in r²SCAN, unlike the real metal; the moments lower that metal by about 8 meV per Sr atom), ferromagnetic fcc Co (lower in r²SCAN than its usual form) and hcp Zn."]}, "run_times": {"relaxation_and_ground_state": ["The learned potential PET-OMat, first guess at the structure, which DFT may not use (13 atoms): 6 s on 4 vCPUs (AMD EPYC).", "r²SCAN single point, 2 runs (13 atoms): 24 s (192 k-points, light settings) and 26 s (48 k-points, spin-polarised) on 4 vCPUs (Intel Xeon).", "r²SCAN single point, 8 runs (spin-polarised): from 12 s (13 atoms, 192 k-points, light settings) to 67 s (26 atoms, 225 k-points) on 16 vCPUs (Intel Xeon), summing to 4.4 min.", "r²SCAN relaxation, 3 runs (spin-polarised): from 36 s (13 atoms, 192 k-points, 6 steps) to 53 s (13 atoms, 450 k-points, 5 steps) on 16 vCPUs, summing to 2.2 min.", "r²SCAN single point with band energies (26 atoms, 225 k-points, bands at 186 k-points, spin-polarised): 2.6 min on 16 vCPUs (Intel Xeon).", "Together these used 2.5 vCPU-hours."]}}